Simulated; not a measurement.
{"formula": "Fe6GeSi", "space_group": "P4/mmm", "property": "orbital make-up of the electronic states", "method": {"name": "r²SCAN, with Löwdin's projections of the states", "program": "our DFT code", "known_error": "In our tests on 61 crystals, our DFT code and VASP agreed within 0.05 eV on a centre and 1 point on a share nine times in ten, but another choice of orbitals often changes a share by 10 to 60% of itself, and typically moves a centre by 0.1 eV, or by 0.3 for an early metal's d and 0.7 for a metal's p."}, "notes": ["Our DFT code projects the states on free atoms' orbitals, made orthogonal by Löwdin's method, and our own script averages over energy, so counts and shares are approximate.", "A shell's centre is the mean energy of the middle 80% of its filled states, over all its element's atoms, and its marks are the means around their 10% and 90% points. Its count includes its share of the bonds, so a formally empty shell has one too.", "Energies are from the Fermi level, and states are counted down to −12 eV, or −17 for Ge 4s, Ge 4p and Si 3p. A shell may have gaps between its marks, so its centre is a mean and needn't be a level. Weight in a distant band can pull a mark far out, and the centre too.", "Densities of states are of both spins, and are converged to about 5%, except beside narrow peaks and in dips. Those at the Fermi level are averaged over about 0.1 eV, so beside a steep edge they take in its tail.", "The rest of the states lies in shells that aren't named, such as most elements' outer s, or in no orbital, as between the atoms. Most metals' empty p shells aren't projected on, so their neighbours' counts and shares take in part of that weight.", "The remaining notes are on the crystal's structure and ground state.", "r²SCAN puts the magnetic metals Cr, Fe and Co too low in energy beside many of their compounds, so one that has been made can seem unstable, most of all where that element is among its competing phases.", "r²SCAN can give a metal moments that are too large, or that the real one lacks, and can choose the wrong order."], "caution": "The crystal's structure or ground state is in some doubt; see the notes after the results.", "structure": {"cell": {"a": 4.167, "c": 5.363}, "sites": [["Fe", "1a", 0, 0, 0], ["Fe", "1d", 0.5, 0.5, 0.5], ["Fe", "4i", 0, 0.5, 0.2419], ["Ge", "1b", 0, 0, 0.5], ["Si", "1c", 0.5, 0.5, 0]], "relaxed_in": "r²SCAN", "starting_structure": "a calculated one from the Open Quantum Materials Database"}, "values": {"filled_shells": {"Fe 3d": {"electrons_per_atom": 6.8, "centre_eV": -2.67, "lower_mark_eV": -4.9, "upper_mark_eV": -0.9}, "Ge 4s": {"electrons_per_atom": 1.4, "centre_eV": -10.28, "lower_mark_eV": -11.6, "upper_mark_eV": -5.4}, "Ge 4p": {"electrons_per_atom": 3.3, "centre_eV": -4.75, "lower_mark_eV": -6.9, "upper_mark_eV": -1.7}, "Si 3p": {"electrons_per_atom": 3.3, "centre_eV": -4.76, "lower_mark_eV": -6.9, "upper_mark_eV": -1.7}}, "states_at_the_fermi_level_per_eV_per_atom": 0.72, "mean_states_per_eV_per_atom_in_ranges_from_the_fermi_level": {"−1.5 to 0 eV": 0.87, "−0.3 to 0 eV": 0.64, "0 to 0.3 eV": 0.71, "0 to 1.5 eV": 0.56}, "shares_at_the_fermi_level_percent": {"Fe 3d": 83, "Si 3p": 4, "Ge 4p": 4, "Ge 4s": 1, "the rest": 8}, "states_at_the_fermi_level_per_eV_per_atom_of_its_element": {"Fe 3d": 0.79, "Ge 4s": 0.04, "Ge 4p": 0.22, "Si 3p": 0.23}}, "ground_state": {"method": "r²SCAN", "program": "our DFT code", "energy_above_hull_meV_per_atom": 40, "magnetic_order": "ferromagnetic"}, "notes_on_the_results": {"notes": ["Within 1.5 eV of the Fermi level the density of states, per eV and atom and averaged over about 0.1 eV, is highest (1.81) at the lower end of that range. Within 1.5 eV of the Fermi level it is lowest (0.38) at +0.75 eV.", "The remaining notes are on the crystal's structure and ground state.", "Another structure of this formula, one built by analogy with a form of Ni₆GeSi, in space group P4/mmm too but with its atoms arranged differently, lies 32 meV per atom below the crystal."]}, "run_times": {"this_property": ["Our DFT code, r²SCAN single point with density of states (8 atoms, 567 k-points, 3,072-point k-mesh for the density of states, spin-polarised): 25 s on 16 vCPUs (AMD EPYC)."]}}